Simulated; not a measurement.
{"formula": "Au4InSn2Bi", "space_group": "I4/mmm", "property": "Bader charges", "method": {"name": "r²SCAN, with Bader's analysis of the density", "program": "our DFT code", "known_error": "In our tests on over 100 crystals, our DFT code's and VASP's mean charges of an element differed by 0.01 e in the median, and by about 0.3 e at most, in perchlorates, where our DFT code's match a calculation with all the electrons."}, "notes": ["A Bader charge is not an oxidation state: in a salt it's usually smaller, and in an alloy it also counts how the atoms share the space.", "Our own script averages the atoms' charges, and gives any maximum of the density on a bond between two like atoms of a non-metal or metalloid to those atoms.", "Electrons between the atoms, as in an electride, count as an atom's unless the density has a maximum there.", "The values leave out spin–orbit coupling."], "values": {"mean_charges_e": {"Au": -0.72, "In": 0.78, "Sn": 0.75, "Bi": 0.62}, "mean_basin_volumes_Å3": {"Au": 25.9, "In": 19.1, "Sn": 21.2, "Bi": 24.1}}, "structure": {"cell": {"a": 5.753, "c": 11.435}, "sites": [["Au", "4c", 0, 0.5, 0], ["Au", "4e", 0, 0, 0.2413], ["In", "2a", 0, 0, 0], ["Sn", "4d", 0, 0.5, 0.25], ["Bi", "2b", 0, 0, 0.5]], "relaxed_in": "r²SCAN", "starting_structure": "a calculated one from the Alexandria database"}, "ground_state": {"method": "r²SCAN", "program": "our DFT code", "energy_above_hull_meV_per_atom": 58, "magnetic_order": "none"}, "run_times": {"this_property": ["Our DFT code, r²SCAN single point with Bader charges (8 atoms, 432 k-points): 21 s on 4 vCPUs (AMD EPYC)."]}}